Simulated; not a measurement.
{"formula": "HgAuF5", "space_group": "P-1", "property": "orbital make-up of the electronic states", "method": {"name": "r²SCAN+rVV10, with Löwdin's projections of the states", "program": "our DFT code", "known_error": "In our tests on 61 crystals, our DFT code and VASP agreed within 0.05 eV on a centre and 1 point on a share nine times in ten, but another choice of orbitals often changes a share by 10 to 60% of itself, and typically moves a centre by 0.1 eV, or by 0.3 for an early metal's d and 0.7 for a metal's p."}, "notes": ["Our DFT code projects the states on free atoms' orbitals, made orthogonal by Löwdin's method, and our own script averages over energy, so counts and shares are approximate.", "A shell's centre is the mean energy of the middle 80% of its filled states, over all its element's atoms, and its marks are the means around their 10% and 90% points. Its count includes its share of the bonds, so a formally empty shell has one too.", "What a shell has below the lowest energy that is counted, as in the 2s bands of N, O and F, is left out, so its count can be short.", "Energies are from the valence-band top, and states are counted down to −12 eV, or −17 for Hg 5d. A shell may have gaps between its marks, so its centre is a mean and needn't be a level. Weight in a distant band can pull a mark far out, and the centre too.", "The shares of the highest filled and the lowest empty state are means over any states that are degenerate with them. Those within 0.3 eV can differ, since a flatter band nearby can outweigh that state.", "These states are calculated without spin–orbit coupling, which would split Au 5d and Hg 5d.", "The remaining notes are on the crystal's structure and ground state.", "In our tests on compounds of Rh, Ir, Pd, Pt or Au with oxygen or a halogen, the gap in r²SCAN+rVV10 was typically 30 to 50% narrower than HSE06's, which may itself be too wide."], "caution": "Some of these results are doubtful; see the notes after them.", "values": {"filled_shells": {"Hg 5d": {"electrons_per_atom": 9.9, "centre_eV": -4.2, "lower_mark_eV": -5.7, "upper_mark_eV": -2.0}, "Au 5d": {"electrons_per_atom": 8.6, "centre_eV": -3.1, "lower_mark_eV": -6.3, "upper_mark_eV": -0.7}, "F 2p": {"electrons_per_atom": 5.6, "centre_eV": -3.07, "lower_mark_eV": -6.0, "upper_mark_eV": -0.9}}, "shares_within_0.3_eV_of_the_valence_band_top_percent": {"F 2p": 58, "Au 5d": 19, "Hg 5d": 19, "the rest": 4}, "shares_within_0.3_eV_of_the_conduction_band_bottom_percent": {"F 2p": 8, "Au 5d": 5, "Hg 5d": 1, "the rest": 86}, "shares_of_the_highest_filled_state_percent": {"F 2p": 59, "Au 5d": 19, "Hg 5d": 19, "the rest": 3}, "shares_of_the_lowest_empty_state_percent": {"Au 5d": 5, "F 2p": 4, "Hg 5d": 1, "the rest": 90}}, "structure": {"cell": {"a": 4.267, "b": 4.87, "c": 4.632, "alpha": 79.86, "beta": 90.88, "gamma": 96.11}, "sites": [["Hg", "1a", 0, 0, 0], ["Au", "1h", 0.5, 0.5, 0.5], ["F", "1d", 0.5, 0, 0], ["F", "2i", 0.2166, 0.5089, 0.8185], ["F", "2i", 0.237, 0.1637, 0.455]], "relaxed_in": "r²SCAN+rVV10", "starting_structure": "a calculated one, made by putting other elements into a structure from the Materials Project or the Crystallography Open Database and relaxing it with the learned potential PET-OMat"}, "ground_state": {"method": "r²SCAN+rVV10", "program": "our DFT code", "energy_above_hull_meV_per_atom": 22, "magnetic_order": "none"}, "notes_on_the_results": {"notes": ["The rest of the states lies in shells that aren't named, such as most elements' outer s, or in no orbital, as between the atoms. At the conduction-band bottom it is so large that the named shells are a poor description. Most metals' empty p shells aren't projected on, so their neighbours' counts and shares take in part of that weight."]}, "run_times": {"this_property": ["Our DFT code, r²SCAN+rVV10 single point with density of states (7 atoms, 6×6×6 k-mesh, 1,872-point k-mesh for the density of states): 35 s on 16 vCPUs (Intel Xeon)."]}}